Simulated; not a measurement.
{"formula": "Sc11Co4Al9", "space_group": "Cmmm", "property": "magnetic ground state among collinear orders", "method": {"name": "r²SCAN", "program": "dft", "known_error": "On metals of V to Ni other than oxides and halides in our tests, it told rightly whether a magnet has a net moment or is an antiferromagnet in 82 of 96, made strong magnets' net moments 14% too large on average, and gave moments to 13 of 22 that have no magnetic order. Its competing phases and elements may have used any of our builds. Put on one zero, their energies agreed within 0.13 meV per atom in nine of ten, but about one magnetic run in fifty ended in another state."}, "notes": ["The moments are spins alone, and a site's is that within a sphere whose radius is about 0.4 of its atom's shortest bond.", "A label such as Sc2 counts that element's sites, in the structure's order.", "Plain r²SCAN's moments in the antiferromagnetic metals that we tested were about right where the measured ones are large, but 1 to 2 μB too high where those are about 2 μB or less. Plain r²SCAN also gives moments, small or large, to many metals that have no magnetic order."], "caution": "Some of these results are doubtful; see the notes after them.", "values": {"magnetic_order": "antiferromagnetic", "kind_of_order_is_decided_in_this_method": false, "net_moment_μB_per_formula_unit": 0.0, "site_moments_μB": {"Sc2": [0.14, -0.14], "Sc5": [0.11, -0.11], "Co": [0.86, -0.86]}, "list_of_orders": [{"order": "the ground state's order (spins opposed in none of the Co–Co pairs at 3.24 Å, none at 4.07 Å, all at 4.11 Å, all at 6.44 Å and none at 6.47 Å)", "energy_meV_per_magnetic_atom": -3.8}, {"order": "spins opposed in none of the Co–Co pairs at 3.24 Å, none at 4.07 Å, none at 4.11 Å, all at 6.44 Å and none at 6.47 Å", "energy_meV_per_magnetic_atom": -2.5}, {"order": "spins opposed in none of the Co–Co pairs at 3.24 Å, none at 4.07 Å, all at 4.11 Å, none at 6.44 Å and none at 6.47 Å", "energy_meV_per_magnetic_atom": -1.4}, {"order": "spins opposed in none of the Co–Co pairs at 3.24 Å, half at 4.07 Å, half at 4.11 Å, half at 6.44 Å and none at 6.47 Å", "energy_meV_per_magnetic_atom": -1.0}, {"order": "parallel spins", "energy_meV_per_magnetic_atom": 0}, {"order": "spins opposed in all of the Co–Co pairs at 3.24 Å, all at 4.07 Å, all at 4.11 Å, none at 6.44 Å and none at 6.47 Å (0.3 μB on Co)", "energy_meV_per_magnetic_atom": 59}]}, "structure": {"cell": {"a": 13.31, "b": 19.932, "c": 3.24}, "sites": [["Sc", "2a", 0, 0, 0], ["Sc", "4g", 0.3092, 0, 0], ["Sc", "4i", 0, 0.1611, 0], ["Sc", "4i", 0, 0.3742, 0], ["Sc", "8p", 0.242, 0.171, 0], ["Co", "8q", 0.1553, 0.3983, 0.5], ["Al", "2c", 0.5, 0, 0.5], ["Al", "8q", 0.1024, 0.267, 0.5], ["Al", "8q", 0.1497, 0.0697, 0.5]], "relaxed_in": "r²SCAN", "starting_structure": "a calculated one from the Alexandria database"}, "ground_state": {"method": "r²SCAN", "program": "dft", "energy_above_hull_meV_per_atom": 0}, "notes_on_the_results": {"notes": ["By their coarse meshes of k-points, the list's energies can be several meV off.", "The magnetic order is undecided, since the lowest states are too close to rank with confidence. One of them has a net moment of 0.6 μB per formula unit, and the values are for another. Spins are parallel out to 4.06 Å, and opposed in all of the Co–Co pairs at 4.14 Å and in none at 5.19 Å. The spins form alternating (100) layers, 2.5 to 4.1 Å apart.", "This is the lowest state found from 19 collinear starts. The list's distances and energies, per Co, are from rougher runs with fewer k-points, on the structure relaxed from parallel spins. With the two compared states relaxed and with the full k-points, this state lies 5.2 meV per Co below parallel spins. The list leaves out further states, from −0.9 up."]}}